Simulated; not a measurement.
{"formula": "NaLiNb2O4", "space_group": "P-3m1", "property": "effective masses", "method": {"name": "r²SCAN without spin–orbit coupling or phonons, as the bare bands' conductivity masses, averaged over each edge's carriers at 300 K", "program": "The DFT code and BoltzTraP2 26.3.1", "known_error": "In our tests against HSE06 with spin–orbit coupling, r²SCAN's mean masses were 8% off for the electrons of 12 semiconductors and 13% off for the holes of nine, which were mostly too light."}, "notes": ["A carrier's mass is the harmonic mean over directions.", "The distance to the next band is the least at one k-point, among the states within 0.1 eV of the edge.", "Coordinates of k are in the reciprocal axes of the conventional cell.", "The remaining notes are on the crystal's structure and ground state.", "The gap in r²SCAN is typically 20 to 30% too narrow, by our tests."], "structure": {"cell": {"a": 2.93, "c": 10.978}, "sites": [["Na", "1a", 0, 0, 0], ["Li", "1b", 0, 0, 0.5], ["Nb", "2d", "1/3", "2/3", 0.2631], ["O", "2d", "1/3", "2/3", 0.6171], ["O", "2d", "1/3", "2/3", 0.8563]], "relaxed_in": "r²SCAN", "starting_structure": "a calculated one from the Open Quantum Materials Database"}, "values": {"electron_mass_mₑ": 2.3, "electron_masses_by_direction_mₑ": {"in the ab plane": 2.3, "along c": 2.4}, "electron_density_of_states_mass_mₑ": 6.2, "effective_density_of_conduction_states_at_300_K_per_cm3": 3.9e+20, "conduction_bottom_at": "near k = (0.07, 0.07, 0)", "distance_to_the_next_conduction_band_eV": 0.0, "hole_mass_mₑ": 0.73, "hole_masses_by_direction_mₑ": {"in the ab plane": 0.56, "along c": 1.7}, "hole_density_of_states_mass_mₑ": 0.78, "effective_density_of_valence_states_at_300_K_per_cm3": 1.7e+19, "valence_top_at": "Γ", "distance_to_the_next_valence_band_eV": 0.2}, "ground_state": {"method": "r²SCAN", "program": "dft", "energy_above_hull_meV_per_atom": 3, "magnetic_order": "none"}, "run_times": {"this_property": ["r²SCAN single point with band energies, 6 runs (8 atoms, 144 k-points): from 5 s (bands at 1 k-point) to 19 s (bands at 320 k-points) on 4 vCPUs (Intel Xeon), summing to 68 s.", "BoltzTraP2, band interpolation and Boltzmann transport (8 atoms, 6 bands, 437 irreducible k-points): 12 s on 4 vCPUs (AMD EPYC).", "Together these used 5.3 vCPU-minutes."]}}